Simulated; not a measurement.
{"material": "amorphous SiO₂/largely crystalline HfO₂ with an oxide layer of 75% Ti and 25% Sn", "family": "dipole layers between amorphous silica and largely crystalline hafnia", "design": {"dopant": "Sn", "codopant": "Ti", "share": 75}, "added_cations_1e14_per_cm2": {"Sn": 1.81, "Ti": 5.44}, "method": "Learned potentials made this structure. NEP89 quenched the two films, and PET-MAD relaxed them, and then, with every mass set to 25 u, melted the middle of the stack at 5000 K, held it at 3200 K for 4.5 ps, cooled it to 1400 K in 9 ps and then to 100 K, and relaxed it. r²SCAN at 500 eV (PAW, Γ point, dipole correction) then relaxed it for up to 12 steps, towards 0.12 eV/Å. Atoms tagged 0 stayed where the potentials put them, and those tagged 2 moved as one body. The undoped stacks' and crystalline oxides' values were calculated beforehand in the DFT code, with the same PAW files. A threshold shift is the vacuum step of a blank, which is the same stack with a layer of HfO₂, less this stack's.", "check_against_measurements": "This method missed its check: for six elements, differences between mean shifts were 0.32 V off, where 0.25 was allowed and predicting no change gives 0.44. That supports a large change's direction, and not its size. The other quantities are unchecked. No measured shift was compared for Sn. Measured with Ti alone, in other stacks: about +0.25 V for 1 nm of its oxide (Maeng et al., Applied Physics Letters 96, 082905, 2010).", "limits": "There is no silicon channel, gate metal or fixed charge, and the layer was put at the interface by hand. The potentials have no explicit long-range electrostatics. PET-MAD's energies favour large dipoles more than r²SCAN's do, so it probably exaggerates differences between layers. The slab's free faces can set its gap. The melt's height is fixed by an assumed volume for each oxide, which the added thickness mostly repeats.", "note": "This is one small glass. Its step scatters from glass to glass by 0.6 to 1.2 V, depending on the layer, so only the mean of many is a prediction. A state's shares are as the DFT code divides it among the atoms, and another division would give other shares.", "zero_of_the_shifts": "The blank only adds HfO₂ to HfO₂, which should shift nothing, yet its vacuum step lies 0.26 ± 0.05 V from that of the stack with no layer, for an unknown cause. So the zero of these shifts is unsure by about that much, and those from the blank were mostly more negative than the measured ones. This layer's mean shift is negative from the blank and positive from the stack with no layer, so the calculation doesn't show which way it moves a threshold.", "threshold_shift_of_all_cells_V": {"mean": -0.15, "standard_error": 0.065, "cells": 123, "mean_from_the_stack_with_no_layer": 0.126}, "r2SCAN": {"vacuum_step_hafnia_less_silica_eV": 1.004, "slab_gap_eV": 1.583, "highest_filled_state_shares": {"O": 0.95, "Si": 0.0, "Hf": 0.05, "Ti": 0.0, "Sn": 0.0}, "lowest_empty_state_shares": {"O": 0.46, "Si": 0.53, "Hf": 0.0, "Ti": 0.0, "Sn": 0.0}, "threshold_shift_V": -2.003, "largest_force_left_eV_per_angstrom": 0.078, "dopants": {"Sn": {"effective_coordination_number": 4.82, "oxygen_bond_angstrom": 2.021, "share_of_its_oxygens_on_Si": 0.45, "share_of_its_oxygens_on_Hf": 0.36}, "Ti": {"effective_coordination_number": 4.6, "oxygen_bond_angstrom": 1.899, "share_of_its_oxygens_on_Si": 0.25, "share_of_its_oxygens_on_Hf": 0.64}}, "Si_O_Si_bridges": 41, "oxygens_on_one_Si": 13, "O_O_bonds": 0}, "structure_from_the_learned_potentials": {"cell_angstrom": [10.5, 10.5, 29.0], "elements": "O O Si Si Si Si O Si O O O Si O O O O O O O O Si Si Si Si O O O O O O O Si O O O O O O Si O Si O O O Si Si Si Si O O Si Si Si O O O Si O O O O O O Si Si Si O O O O O O Hf O O O Hf O Hf O O Hf Hf O Hf O O O O Hf O Hf Hf O O O O O O O O O O O O O O O O Hf O O Hf Hf O Hf O O O O Hf Hf Hf O Hf Hf Hf Hf O O O O O O Hf O O O O Hf Hf O O Hf O Ti O Ti O O Ti O O O O O O Ti Ti O Ti O O O Sn O Sn O", "tags": "010000111110011101010010010000100010011011011011111011111011000100110000112111222221222122211122112221212111111212222112121212211211222112112121111111111111111111111111", "positions_angstrom": [[1.488, 1.186, 6.954], [3.75, 1.458, 10.021], [5.208, 3.607, 6.298], [2.001, 6.512, 8.519], [0.108, 1.765, 7.649], [2.524, 10.424, 6.728], [10.426, 6.174, 10.702], [7.819, 1.237, 11.822], [3.029, 3.439, 11.73], [5.72, 10.213, 15.264], [0.124, 3.593, 11.093], [10.142, 4.735, 7.949], [2.964, 9.984, 8.247], [9.171, 8.823, 10.786], [4.465, 9.453, 10.165], [6.895, 7.352, 14.26], [0.076, 7.246, 5.155], [9.196, 9.398, 13.399], [6.92, 10.474, 6.167], [3.947, 1.182, 12.715], [5.449, 0.636, 6.501], [6.545, 5.991, 6.44], [2.439, 4.411, 12.93], [3.738, 6.014, 6.163], [5.057, 3.62, 7.915], [5.761, 4.565, 10.509], [7.717, 6.801, 5.684], [5.443, 2.107, 5.822], [2.614, 6.814, 5.331], [1.752, 9.341, 5.797], [2.245, 7.092, 9.983], [5.653, 4.68, 8.978], [9.348, 0.839, 7.14], [1.266, 7.563, 7.523], [6.704, 8.276, 10.404], [9.539, 5.99, 7.128], [3.376, 6.123, 7.748], [3.658, 8.314, 14.197], [9.642, 4.787, 10.668], [9.103, 8.836, 6.27], [5.347, 8.635, 11.25], [0.132, 1.687, 9.267], [10.342, 3.314, 7.168], [6.99, 2.647, 11.63], [6.833, 4.227, 11.787], [9.23, 7.217, 6.084], [3.101, 1.821, 11.507], [2.792, 8.618, 15.517], [4.774, 7.198, 11.754], [9.102, 4.472, 9.16], [0.188, 1.979, 10.876], [4.172, 0.146, 9.126], [1.295, 6.844, 11.296], [8.256, 4.938, 11.489], [9.274, 6.92, 12.904], [0.827, 8.21, 12.015], [9.718, 8.392, 12.283], [7.96, 9.428, 8.364], [1.539, 1.336, 11.455], [7.408, 0.305, 10.558], [6.523, 4.466, 5.872], [3.907, 4.44, 5.735], [3.986, 0.092, 5.981], [7.852, 9.336, 9.995], [1.427, 7.761, 5.906], [8.323, 10.082, 6.938], [6.414, 4.995, 13.134], [2.018, 5.829, 12.27], [5.176, 6.732, 5.973], [1.083, 5.178, 8.559], [6.45, 5.825, 8.091], [5.37, 0.556, 8.12], [8.859, 4.168, 18.796], [8.927, 4.15, 14.081], [7.49, 4.235, 22.023], [3.852, 0.487, 17.796], [9.285, 9.702, 18.034], [1.435, 7.739, 15.424], [7.49, 8.016, 23.402], [0.495, 6.77, 21.82], [3.99, 4.241, 22.032], [5.741, 5.352, 22.306], [3.988, 8.019, 23.408], [7.294, 0.729, 13.263], [5.74, 0.108, 22.314], [0.49, 4.24, 22.032], [9.24, 1.47, 23.795], [5.746, 0.77, 20.118], [2.239, 1.475, 23.802], [3.99, 2.771, 23.426], [5.74, 1.472, 23.792], [0.711, 6.839, 19.776], [0.088, 6.989, 16.546], [0.396, 3.688, 18.744], [2.24, 9.168, 23.839], [2.24, 3.92, 23.845], [7.5, 0.081, 18.398], [9.122, 2.565, 19.989], [9.236, 3.916, 23.844], [0.493, 9.494, 22.022], [3.982, 1.522, 21.839], [1.088, 2.092, 15.922], [2.238, 6.725, 23.786], [5.204, 8.761, 18.925], [7.488, 1.518, 21.837], [2.149, 8.181, 19.863], [6.944, 8.524, 16.745], [9.951, 7.834, 18.427], [2.087, 5.293, 20.167], [6.831, 6.553, 16.479], [7.201, 5.511, 18.175], [3.978, 6.77, 21.822], [7.901, 9.5, 14.932], [0.492, 8.018, 23.407], [5.742, 9.163, 23.834], [2.24, 0.113, 22.32], [7.49, 9.49, 22.016], [2.137, 0.568, 20.276], [9.459, 5.559, 20.092], [3.988, 9.495, 22.022], [3.654, 7.583, 18.727], [0.49, 2.77, 23.427], [3.824, 1.419, 19.628], [9.241, 6.72, 23.774], [0.461, 1.7, 19.657], [9.24, 5.351, 22.306], [2.24, 5.358, 22.311], [5.655, 10.054, 17.511], [6.087, 1.933, 17.282], [5.743, 3.917, 23.845], [4.371, 5.72, 18.439], [9.329, 0.176, 20.078], [5.738, 6.723, 23.773], [0.492, 1.522, 21.84], [7.49, 2.768, 23.423], [9.45, 8.93, 16.166], [6.463, 4.257, 16.14], [9.239, 9.161, 23.832], [3.858, 3.798, 16.673], [5.583, 4.066, 18.118], [9.242, 0.107, 22.315], [8.815, 3.22, 16.769], [7.488, 6.764, 21.818], [2.366, 4.378, 18.389], [6.992, 3.171, 19.304], [1.945, 0.944, 16.928], [1.658, 6.416, 17.964], [7.538, 1.402, 19.851], [5.066, 6.077, 15.543], [0.399, 0.394, 17.966], [7.207, 2.346, 15.989], [8.693, 6.291, 15.691], [2.186, 2.225, 18.433], [4.118, 3.375, 19.361], [9.416, 1.426, 11.703], [2.325, 10.173, 15.671], [5.657, 2.425, 14.603], [8.225, 5.835, 13.842], [4.828, 4.06, 15.187], [1.298, 3.756, 13.807], [5.42, 0.557, 13.68], [5.581, 9.534, 12.564], [3.781, 4.888, 13.775], [8.159, 0.775, 15.774], [4.906, 6.874, 13.709], [0.533, 5.058, 16.346], [10.401, 3.558, 15.313], [3.656, 8.315, 16.867]]}, "structure_after_r2SCAN": {"cell_angstrom": [10.5, 10.5, 29.0], "elements": "O O Si Si Si Si O Si O O O Si O O O O O O O O Si Si Si Si O O O O O O O Si O O O O O O Si O Si O O O Si Si Si Si O O Si Si Si O O O Si O O O O O O Si Si Si O O O O O O Hf O O O Hf O Hf O O Hf Hf O Hf O O O O Hf O Hf Hf O O O O O O O O O O O O O O O O Hf O O Hf Hf O Hf O O O O Hf Hf Hf O Hf Hf Hf Hf O O O O O O Hf O O O O Hf Hf O O Hf O Ti O Ti O O Ti O O O O O O Ti Ti O Ti O O O Sn O Sn O", "tags": "010000111110011101010010010000100010011011011011111011111011000100110000112111222221222122211122112221212111111212222112121212211211222112112121111111111111111111111111", "positions_angstrom": [[1.488, 1.186, 6.954], [3.742, 1.459, 9.986], [5.208, 3.607, 6.298], [2.001, 6.512, 8.519], [0.108, 1.765, 7.649], [2.524, 10.424, 6.728], [10.431, 6.194, 10.65], [7.83, 1.242, 11.783], [3.06, 3.447, 11.623], [5.766, 10.205, 15.207], [0.088, 3.609, 11.068], [10.142, 4.735, 7.949], [2.964, 9.984, 8.247], [9.207, 8.805, 10.722], [4.494, 9.44, 10.129], [6.917, 7.322, 14.142], [0.076, 7.246, 5.155], [9.188, 9.442, 13.29], [6.92, 10.474, 6.167], [3.929, 1.154, 12.662], [5.449, 0.636, 6.501], [6.545, 5.991, 6.44], [2.466, 4.396, 12.842], [3.738, 6.014, 6.163], [5.057, 3.62, 7.915], [5.752, 4.57, 10.502], [7.717, 6.801, 5.684], [5.443, 2.107, 5.822], [2.614, 6.814, 5.331], [1.752, 9.341, 5.797], [2.258, 7.104, 9.967], [5.653, 4.68, 8.978], [9.348, 0.839, 7.14], [1.266, 7.563, 7.523], [6.726, 8.254, 10.364], [9.539, 5.99, 7.128], [3.376, 6.123, 7.748], [3.731, 8.301, 14.08], [9.624, 4.818, 10.647], [9.103, 8.836, 6.27], [5.374, 8.617, 11.216], [0.128, 1.695, 9.256], [10.342, 3.314, 7.168], [7.051, 2.667, 11.525], [6.847, 4.229, 11.76], [9.23, 7.217, 6.084], [3.099, 1.822, 11.472], [2.883, 8.618, 15.411], [4.796, 7.174, 11.682], [9.088, 4.479, 9.139], [0.184, 1.996, 10.866], [4.172, 0.146, 9.126], [1.296, 6.858, 11.271], [8.226, 5.009, 11.43], [9.339, 6.937, 12.869], [0.858, 8.239, 11.968], [9.747, 8.406, 12.234], [7.96, 9.428, 8.364], [1.536, 1.354, 11.427], [7.425, 0.298, 10.526], [6.523, 4.466, 5.872], [3.907, 4.44, 5.735], [3.986, 0.092, 5.981], [7.867, 9.325, 9.987], [1.427, 7.761, 5.906], [8.323, 10.082, 6.938], [6.419, 4.958, 13.114], [1.995, 5.819, 12.23], [5.176, 6.732, 5.973], [1.083, 5.178, 8.559], [6.45, 5.825, 8.091], [5.37, 0.556, 8.12], [8.943, 4.096, 18.657], [8.972, 4.138, 13.931], [7.574, 4.141, 21.858], [3.926, 0.421, 17.68], [9.376, 9.656, 17.903], [1.523, 7.745, 15.335], [7.574, 7.922, 23.236], [0.579, 6.675, 21.655], [4.074, 4.147, 21.867], [5.825, 5.258, 22.141], [4.072, 7.925, 23.242], [7.288, 0.771, 13.216], [5.824, 0.014, 22.149], [0.574, 4.146, 21.867], [9.324, 1.376, 23.629], [5.814, 0.67, 19.905], [2.323, 1.381, 23.637], [4.074, 2.677, 23.26], [5.824, 1.378, 23.627], [0.784, 6.77, 19.629], [0.156, 6.966, 16.415], [0.461, 3.619, 18.534], [2.324, 9.073, 23.673], [2.324, 3.826, 23.68], [7.595, 0.042, 18.242], [9.211, 2.48, 19.83], [9.32, 3.821, 23.678], [0.577, 9.4, 21.857], [4.066, 1.428, 21.674], [1.136, 2.069, 15.804], [2.323, 6.631, 23.62], [5.286, 8.63, 18.847], [7.573, 1.423, 21.672], [2.219, 8.105, 19.723], [6.995, 8.473, 16.636], [10.047, 7.797, 18.29], [2.173, 5.215, 19.997], [6.84, 6.501, 16.415], [7.298, 5.425, 18.041], [4.062, 6.676, 21.656], [7.934, 9.465, 14.862], [0.576, 7.923, 23.242], [5.826, 9.069, 23.668], [2.324, 0.019, 22.154], [7.574, 9.396, 21.85], [2.212, 0.478, 20.108], [9.543, 5.479, 19.925], [4.072, 9.4, 21.857], [3.714, 7.49, 18.602], [0.574, 2.676, 23.261], [3.894, 1.363, 19.505], [9.325, 6.626, 23.609], [0.545, 1.6, 19.512], [9.324, 5.257, 22.141], [2.324, 5.263, 22.146], [5.712, 9.962, 17.487], [6.156, 1.914, 17.137], [5.827, 3.823, 23.679], [4.496, 5.666, 18.264], [9.442, 0.084, 19.905], [5.822, 6.629, 23.607], [0.576, 1.428, 21.674], [7.574, 2.674, 23.257], [9.5, 8.862, 16.029], [6.502, 4.225, 15.997], [9.323, 9.066, 23.667], [3.899, 3.72, 16.534], [5.665, 3.986, 17.998], [9.326, 0.013, 22.15], [8.852, 3.172, 16.602], [7.572, 6.67, 21.653], [2.422, 4.304, 18.239], [7.063, 3.096, 19.179], [2.036, 0.926, 16.784], [1.727, 6.34, 17.802], [7.621, 1.337, 19.702], [5.083, 6.046, 15.453], [0.501, 0.323, 17.79], [7.262, 2.288, 15.842], [8.696, 6.272, 15.588], [2.261, 2.155, 18.308], [4.188, 3.316, 19.205], [9.427, 1.413, 11.68], [2.451, 10.184, 15.505], [5.65, 2.382, 14.484], [8.264, 5.839, 13.789], [4.863, 4.028, 15.074], [1.343, 3.668, 13.679], [5.417, 0.539, 13.645], [5.646, 9.52, 12.509], [3.805, 4.885, 13.669], [8.252, 0.728, 15.675], [4.944, 6.832, 13.629], [0.537, 5.052, 16.136], [10.428, 3.508, 15.174], [3.748, 8.3, 16.758]]}, "run_times": ["melt and quench of 2 cells with the learned potential PET-MAD, 64 runs (168 atoms): 2,200 to 5,316 s each on 4 vCPUs (AMD EPYC, Intel Xeon).", "r²SCAN relaxation, 128 runs (168 atoms): 105 to 1,274 s each on 16 vCPUs (AMD EPYC, Intel Xeon).", "HSE06 single point, 4 runs (168 atoms): 670 to 1,073 s each on 16 vCPUs (AMD EPYC, Intel Xeon)."]}